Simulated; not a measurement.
{"property": "XPS core-level shifts at a defect", "host": "hafnon, HfSiO₄", "formula": "HfSiO4", "space_group": "I4_1/amd", "defect": "Bi on a site of Hf", "symbol": "Bi_Hf(-1)", "charge": -1, "series": ["Core-level shifts of the host's atoms around a guest on a site of Hf in hafnon, HfSiO₄"], "method": "Every value is calculated by DFT, and not measured, in the plane-wave PAW program VASP 6.6.1. The cell has 180 sites, on a lattice from r²SCAN in our DFT code, with one mean-value k-point, a cutoff of 410 eV and the PAW files Bi_d, Hf_sv_GW, O and Si_GW. The start is the lowest state of this charge in an earlier search of many sites, shapes and spins, in r²SCAN and HSE06. Its relaxation is in the meta-GGA r²SCAN, as a closed shell. That state's bonds, charges and core levels are used to choose at most three atoms, within 5.5 Å of the defect. On that structure, r²SCAN, the screened hybrid HSE06 and the GGA PBEsol give each one's binding energy as the difference of two total energies (ΔSCF), without and with a whole core hole. Its electron leaves the cell, the valence electrons relax, and the atoms and the other core electrons are held. The hole has no spin, and there is no spin–orbit coupling. Such an energy holds a constant of the PAW file, so only its shift is given, from a reference in the same supercell. Our own code aligns each cell with the perfect one by its far atoms' core levels, and takes out the potential of a charged defect's images, as Kumagai and Oba's point charges (Phys. Rev. B 89, 195205) in the crystal's calculated static permittivity. Bader charges are from critic2, with the smooth valence density summed in the whole density's basins, so they can differ from all-electron ones. The warm-ups start from neutral atoms' density, which in a charged cell draws a harmless warning from VASP's mixer (BRMIX).", "definitions": "A positive shift is to a higher binding energy. It's that between two peaks of one sample, with one Fermi level, in the limit of few defects. A defect that moves the Fermi level also moves all the peaks together, which isn't counted. A charged defect's own potential is counted, with no screening by free carriers or by a nearby defect of the other sign. The initial-state part is from the Kohn–Sham core level in the ground state, and the screening part is the rest, which is negative where the electrons screen the hole better than at the reference. The final state is the one that an SCF with a closed shell reached, and there are no satellites, widths or intensities. Few atoms lie beside a dilute defect, so a shift doesn't show that its peak could be seen. A small v is a vacancy.", "lab_check": "This method missed its lab check, whose mark was a mean miss of 25%. On 36 shifts of a host's atom with one or two known bonds changed, r²SCAN's mean miss was 0.63 eV, or 56% of the measured shifts' mean size (59% in HSE06 and 52% in PBEsol). Of the 34 that were measured at 0.3 eV or more, it gave 33 the right sign and 1 almost no shift, but it gave the smaller shift of Si–H in silicon the wrong sign. All are lines of O, C, Si, Ge or As, so no metal's line was checked, and none was measured at a lone defect in a bulk crystal. They are of the same bond at a surface, at an interface or in a film, where its strain, screening and charge differ. Our shift was too large in 13 of the 14 where our defect was charged (mostly O–H), and too small in 15 of the 22 where it was neutral. On 6 shifts between two forms of a guest, mostly in heavily doped or implanted samples, r²SCAN's mean miss was 2.55 eV (89%), with every sign right. Most of that miss is from two shifts in SiO₂ between forms of opposite charge, which it made about 2.5 times too large.", "known_error": "In our tests in r²SCAN, a cell about twice as large moved 35 shifts at 16 charged defects by a mean 0.02 eV (1.5% of their mean size) and at most 0.08, and 12 shifts at 6 neutral ones by a mean 0.04 eV (6%) and at most 0.15, at a deep defect in silicon. A cutoff of 600 eV with harder PAW files for the light elements moved 20 shifts by a mean 0.01 eV (0.7%). Like atoms' core levels in the perfect cells differ by up to 0.04 eV, and mostly by under 0.01, so a shift of under 0.1 eV means little. Searching 47 defects again, with three times the random moves, found a state that was over 0.1 eV lower at 5 of their 154 stable charges (3%), all in oxides.", "notes": ["Bi's own line isn't given, as this defect is the reference for Bi's other forms in this crystal.", "In our tests on a few gas molecules, the frozen core of this PAW file for Si made Si 2p shifts about 10% larger than all-electron ΔSCF's in PySCF with bonds to F or Cl, and about 20% with bonds to O.", "In our tests on a few gas molecules, this PAW file for Hf, with its frozen core, made Hf 4f shifts from the HfO₂ molecule's line about 0.3 eV (19%) larger than all-electron ΔSCF's in PySCF."], "lines": [{"line": "O 1s", "atom": "O5", "which": "the O whose bonds the defect changes most, or one of several such, which is on or near a site of its own, 2.3 Å from the nearest part of the defect", "neighbours_in_r²SCAN": "1 Si at 1.60 Å, 1 Hf at 2.15 Å and 1 Bi at 2.28 Å", "Bader_charge_in_r²SCAN_e": -1.48, "against": "the line of O in the perfect crystal", "shift_eV": {"r²SCAN": -0.75, "HSE06": -0.76, "PBEsol": -0.72}, "agreement_between_methods": "The three methods agree on the sign. They span 0.04 eV, or 5% of their mean size.", "parts_in_r²SCAN_eV": {"initial_state": -0.68, "screening": -0.07}, "alignment_and_images_included_in_r²SCAN_eV": -0.21, "reference_sites_in_r²SCAN": [{"neighbours": "1 Si at 1.62 Å and 2 Hf at 2.12 to 2.26 Å", "Bader_charge_e": -1.48}]}, {"line": "Si 2p", "atom": "Si10", "which": "of the Si at and around the defect, the one with the largest initial-state shift, which is on or near a site of its own, 3.0 Å from the nearest part of the defect", "neighbours_in_r²SCAN": "4 O at 1.61 to 1.63 Å", "Bader_charge_in_r²SCAN_e": 3.19, "against": "the line of Si in the perfect crystal", "shift_eV": {"r²SCAN": -0.49, "HSE06": -0.5, "PBEsol": -0.48}, "agreement_between_methods": "The three methods agree on the sign. They span 0.02 eV, or 4% of their mean size.", "parts_in_r²SCAN_eV": {"initial_state": -0.47, "screening": -0.02}, "alignment_and_images_included_in_r²SCAN_eV": -0.21, "reference_sites_in_r²SCAN": [{"neighbours": "4 O at 1.62 Å", "Bader_charge_e": 3.19}]}, {"line": "Hf 4f", "atom": "Hf14", "which": "of the Hf at and around the defect, the one with the largest initial-state shift, which is on or near a site of its own, 3.6 Å from the nearest part of the defect", "neighbours_in_r²SCAN": "8 O at 2.09 to 2.36 Å", "Bader_charge_in_r²SCAN_e": 2.73, "against": "the line of Hf in the perfect crystal", "shift_eV": {"r²SCAN": -0.36, "HSE06": -0.36, "PBEsol": -0.35}, "agreement_between_methods": "The three methods agree on the sign. They span 0.01 eV, or 3% of their mean size.", "parts_in_r²SCAN_eV": {"initial_state": -0.35, "screening": -0.01}, "alignment_and_images_included_in_r²SCAN_eV": -0.2, "reference_sites_in_r²SCAN": [{"neighbours": "8 O at 2.12 to 2.26 Å", "Bader_charge_e": 2.74}]}], "structure_in_r²SCAN": {"shape": "One Bi lies on an 8-fold site of Hf, with 8 O at 2.28 to 2.44 Å.", "largest_force_eV_per_Å": 0.02, "triplet_above_the_closed_shell_at_this_structure_and_k_point_eV": 5.2, "nearest_and_most_shifted_atoms": {"columns": "atom, x, y and z (Å from the defect's middle), Bader charge (e), and initial-state shift (eV; Hf 4f, O 1s and Si 2p) from its own site in the perfect crystal, or for one of the defect's own atoms from its reference", "rows": ["Bi1 0.000 0.000 0.000 +2.15 –", "O2 -0.001 -2.249 -0.368 -1.48 -0.67", "O3 -2.249 0.001 0.369 -1.48 -0.68", "O4 0.001 2.250 -0.368 -1.48 -0.67", "O5 2.250 0.000 0.369 -1.48 -0.68", "O6 -1.289 0.001 -2.068 -1.49 -0.57", "O7 1.290 0.000 -2.068 -1.49 -0.57", "O8 0.001 -1.289 2.069 -1.49 -0.57", "O9 0.000 1.290 2.069 -1.49 -0.57", "Si10 0.000 0.001 -3.038 +3.19 -0.47", "Si11 0.000 0.001 3.039 +3.19 -0.47", "Hf12 0.001 -3.305 1.503 +2.73 -0.35", "Hf13 -3.306 0.000 -1.502 +2.73 -0.35", "Hf14 3.306 0.002 -1.502 +2.73 -0.35", "Hf15 -0.001 3.306 1.503 +2.73 -0.34", "Si16 0.002 -3.385 -1.500 +3.19 -0.43"]}, "primitive_cell_Å": ["3.2906 3.2906 2.9854", "-3.2906 -3.2906 2.9854", "3.2906 -3.2906 -2.9854"], "supercell_matrix": [[3, 1, 1], [-1, 0, 2], [-2, -3, -2]], "nearest_image_Å": 13.7}, "run_times": ["r²SCAN relaxation in VASP, with core levels and a triplet's single point (180 atoms): 1,546 s on 16 vCPUs (Intel Xeon).", "r²SCAN relaxation of the perfect cell in VASP, with core levels (180 atoms): 632 s on 16 vCPUs (AMD EPYC).", "r²SCAN single point in VASP, and its Bader charges in critic2, 2 runs (180 atoms): 301 to 389 s each on 16 vCPUs (AMD EPYC, Intel Xeon).", "r²SCAN single points without a core hole and with each, in VASP, from a semilocal warm-up, 4 runs (180 atoms): 908 to 2,058 s each on 16 vCPUs (AMD EPYC).", "HSE06 single point without a core hole, in VASP, from a semilocal warm-up, 2 runs (180 atoms): 2,858 to 3,377 s each on 16 vCPUs (AMD EPYC).", "HSE06 single point with a core hole, in VASP, from a semilocal warm-up, 6 runs (180 atoms): 2,060 to 2,935 s each on 16 vCPUs (AMD EPYC, Intel Xeon).", "PBEsol single points without a core hole and with each, in VASP, from a semilocal warm-up, 4 runs (180 atoms): 298 to 756 s each on 16 vCPUs (AMD EPYC, Intel Xeon).", "PBEsol single point without a core hole, in VASP, from a semilocal warm-up (180 atoms): 259 s on 16 vCPUs (AMD EPYC)."]}